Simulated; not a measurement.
{"formula": "KGdTeSe", "space_group": "R3m", "property": "magnetic ground state among collinear orders", "method": {"name": "r²SCAN+rVV10", "program": "dft", "known_error": "On compounds whose moments are Gd's in our tests, it told rightly whether a magnet has a net moment or is an antiferromagnet in 74 of 88, and gave a net moment to 14 of the 68 antiferromagnets. Its competing phases and elements may have used any of our builds. Put on one zero, their energies agreed within 0.13 meV per atom in nine of ten, but about one magnetic run in fifty ended in another state."}, "notes": ["The moments are spins alone, and a site's is that within a sphere whose radius is about 0.4 of its atom's shortest bond.", "The values with spin–orbit coupling rest on a further run, with no atom moved and the spins started along c. All the others leave it out.", "The gap in r²SCAN+rVV10 is typically 20 to 30% too narrow, by our tests.", "With spin–orbit coupling a gap in r²SCAN+rVV10 is usually too narrow, so it needn't be nearer the real one than the gap without.", "The nearest spins form triangles, whose three spins can't all be opposed. So a non-collinear order, which this search leaves out, may be lower."], "caution": "Some of these results are doubtful; see the notes after them.", "structure": {"cell": {"a": 4.352, "c": 23.537}, "sites": [["K", "3a", 0, 0, 0], ["Gd", "3a", 0, 0, 0.4893], ["Te", "3a", 0, 0, 0.233], ["Se", "3a", 0, 0, 0.7588]], "relaxed_in": "r²SCAN+rVV10", "starting_structure": "a calculated one from the Open Quantum Materials Database"}, "values": {"magnetic_order": "antiferromagnetic", "kind_of_order_is_decided_in_this_method": true, "net_moment_μB_per_formula_unit": 0.0, "site_moments_μB": {"Gd": [7.0, -7.0]}, "with_spin_orbit": {"sizes_of_spin_moments_μB": {"Gd": 6.97}}, "without_it_on_the_same_k_points": {"sizes_of_spin_moments_μB": {"Gd": 7.0}}, "list_of_orders": [{"order": "the ground state's order (spins opposed in 2/3 of the Gd–Gd pairs at 4.35 Å and 1/3 at 8.24 Å)", "energy_meV_per_magnetic_atom": -1.3}, {"order": "spins opposed in 2/3 of the Gd–Gd pairs at 4.35 Å and 2/3 at 8.24 Å", "energy_meV_per_magnetic_atom": -1.3}, {"order": "spins opposed in none of the Gd–Gd pairs at 4.35 Å and all at 8.24 Å", "energy_meV_per_magnetic_atom": 0.0}, {"order": "parallel spins", "energy_meV_per_magnetic_atom": 0}]}, "ground_state": {"method": "r²SCAN+rVV10", "program": "dft", "energy_above_hull_meV_per_atom": 13}, "notes_on_the_results": {"notes": ["By their coarse meshes of k-points, the list's energies can be several meV off.", "Spins are opposed in 2/3 of the Gd–Gd pairs at 4.35 Å. The spins form alternating (101) layers, 3.7 Å apart.", "This is the lowest state found from four collinear starts. The list's distances and energies, per Gd, are from rougher runs with fewer k-points, on the structure relaxed from parallel spins. With the full k-points, and relaxed only where that promised a gain, this state lies 1.2 meV per Gd below parallel spins. Relaxing this order promised next to no gain, so its structure is the one to which the parallel start relaxed."]}}